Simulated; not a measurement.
{"formula": "BaPt3Au2", "space_group": "P6/mmm", "property": "surface energy and work function", "of": {"face": "(1 1 -2 1)", "terminations": ["Pt, with BaPt2Au2 at 1.19 Å beneath it as cut", "BaPt2Au2, with Pt at 1.19 Å beneath it as cut"]}, "method": {"name": "r²SCAN on a slab", "program": "dft", "known_error": "In our r²SCAN tests, work functions were 0.2 eV too low on average and up to 0.7 (37 faces of 16 crystals), and five elements' mean surface energies within 21% of measurement; compounds' are untested."}, "notes": ["The surface stress is rough: in our test on one face of a metal, it went from 0.8 to 1.9 N/m with the mesh and the thickness.", "The slab's two sides differ, so its energy and stress are their means, and any pair of numbers is in the order of the terminations.", "The slab is bare and stoichiometric. A learned potential (PET-OMat) chose its cut and starting positions, from which r²SCAN relaxed it, with its middle held. A reconstruction may have been missed, and no other thickness was tried.", "The values leave out spin–orbit coupling."], "values": {"mean_surface_energy_J_per_m2": 1.23, "work_function_eV": [4.51, 4.16], "mean_tensile_surface_stress_averaged_over_directions_N_per_m": 1.8, "outer_atoms_move_out_from_slab_middle_A": [{"Pt": -0.41}, {"Au": 0.04, "Ba": 0.02, "Pt": -0.11}]}, "structure": {"cell": {"a": 5.613, "c": 4.466}, "sites": [["Ba", "1a", 0, 0, 0], ["Pt", "3g", 0.5, 0, 0.5], ["Au", "2c", "1/3", "2/3", 0]], "relaxed_in": "r²SCAN", "starting_structure": "a calculated one from the Open Quantum Materials Database", "slab": {"atoms": 30, "thickness_A": 11.9, "surface_cell": {"a": 7.17, "b": 7.17, "gamma": 85.3}}}, "ground_state": {"method": "r²SCAN", "program": "dft", "energy_above_hull_meV_per_atom": 3, "magnetic_order": "none"}, "notes_on_the_results": {"notes": ["The cut breaks 15.6 Ba–Pt (3.59 Å), 11.7 Pt–Au (2.76 Å), 7.8 Ba–Au (3.24 Å), 7.8 Pt–Pt (2.81 Å) and 3.9 Au–Au (3.24 Å) bonds per nm², for the two new faces together.", "Another cut of this face gives 1.23 J/m²."]}, "run_times": {"this_property": ["The learned potential PET-OMat, first guess at the structure, which DFT may not use (6 atoms): 7 s on 4 vCPUs (Intel Xeon).", "The learned potential PET-OMat, screening and relaxations of candidate slabs, 4 runs (at most 112 atoms): from 35 s (1 face) to 2.7 min (12 faces) on 16 vCPUs (AMD EPYC), summing to 4.8 min.", "r²SCAN relaxation in a fixed cell, 3 runs (cell with vacuum): from 18 s (24 atoms, 49 k-points, 4 steps) to 1.9 min (48 atoms, 28 k-points, 5 steps) on 16 vCPUs (AMD EPYC), summing to 3.1 min.", "r²SCAN single point, 4 runs: from 23 s (24 atoms, 100 k-points, cell with vacuum) to 97 s (48 atoms, 60 k-points, cell with vacuum) on 16 vCPUs, summing to 4.1 min.", "r²SCAN single point, 2 runs (6 atoms): 27 s (1,500 k-points) and 93 s (1,792 k-points) on 4 vCPUs (Intel Xeon).", "r²SCAN relaxation in a fixed cell (60 atoms, 18 k-points, cell with vacuum, 5 steps): 3.0 min on 16 vCPUs (AMD EPYC).", "r²SCAN relaxation in a fixed cell, 2 runs (cell with vacuum): 4 s (18 atoms, 63 k-points, 4 steps) and 5 s (36 atoms, 36 k-points, 5 steps) on one H100 GPU.", "r²SCAN single point (60 atoms, 32 k-points, cell with vacuum): 7 s on one H100 GPU.", "r²SCAN single point, 3 runs: from 75 s (18 atoms, 130 k-points, cell with vacuum) to 6.6 min (12 atoms, 896 k-points) on 4 vCPUs, summing to 11 min.", "r²SCAN single point, 2 runs: 21 s (12 atoms, 896 k-points) and 1.9 min (36 atoms, 64 k-points, cell with vacuum) on 16 vCPUs (AMD EPYC).", "Together these used 5.4 vCPU-hours and 16 s of an H100.", "These runs were for 6 cuts of its faces together."]}}